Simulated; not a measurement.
{"formula": "Cu3S2F2", "space_group": "P2_1/c", "property": "magnetic moments under pressure", "method": {"name": "r²SCAN, from cells of slightly less and more volume with the shape and atoms relaxed, at 0 K", "program": "dft", "known_error": "In our tests of r²SCAN on three strongly magnetic metals, the net moment's fall with pressure was within 12% of the measured one in two of them, but three times too small in YFe₂, and in 29 crystals whose d ln m/d ln V was 1 or more, another meta-GGA found no magnetic order in half, and typically differed by a factor of two in the rest."}, "notes": ["The remaining notes are on the crystal's structure and ground state.", "r²SCAN can give a metal moments that are too large, or that the real one lacks, and can choose the wrong order."], "caution": "The crystal's structure or ground state is in some doubt; see the notes after the results.", "values": {"log_moment_slope_with_log_volume": 0.56, "hydrostatic_bulk_modulus_GPa": 41.0}, "structure": {"cell": {"a": 5.289, "b": 7.77, "c": 6.113, "beta": 120.34}, "sites": [["Cu", "2a", 0, 0, 0], ["Cu", "4e", 0.3434, 0.0821, 0.7012], ["S", "4e", 0.4019, 0.1562, 0.0774], ["F", "4e", 0.1408, 0.517, 0.8611]], "relaxed_in": "r²SCAN", "starting_structure": "a calculated one from the Alexandria database"}, "ground_state": {"method": "r²SCAN", "program": "dft", "energy_above_hull_meV_per_atom": 119, "magnetic_order": "antiferromagnetic"}, "notes_on_the_results": {"notes": ["With 2% less and more volume (steps of 0.02 in ln V), and the shape and atoms relaxed, in the same magnetic order, the pressure changes by +0.87 and −0.77 GPa, which is a bulk modulus of 41.0 GPa. Each 1% of volume changes a by 1.00%, b by 0.00% and c by 0.06%, and the angles too.", "The integral of the spin density's size, which is 0.15 μB per atom, changes by −1.14% when squeezed and by +1.10% when stretched, so d ln m/d ln V is 0.56.", "The remaining notes are on the crystal's structure and ground state.", "The ground state's bands, in r²SCAN, touch or overlap only slightly, and that functional can close a real gap."]}, "run_times": {"this_property": ["r²SCAN relaxation in a fixed cell, 7 runs (28 atoms, 192 k-points, spin-polarised): from 70 s (4 steps) to 2.7 min (5 steps) on 16 vCPUs (AMD EPYC), summing to 12 min."]}}